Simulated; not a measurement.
{"material": "amorphous Hf₀.₈Y₀.₂O₁.₉ on 4H-SiC", "family": "amorphous insulators on GaN and silicon carbide", "design": {"channel": "4H-SiC", "host": "Hf", "guest": "Y", "share": 0.2, "nitrogen": 0}, "what": "one periodic stack of partly crystallised Hf₀.₈Y₀.₂O₁.₉ and 4H-SiC(0001), with two interfaces", "formula": "Hf24Y6C120H24O69Si120", "method": "Quenched from the melt with the learned potential PET-MAD, and partly relaxed in r²SCAN with the channel's inner planes held. The barriers use this stack's line-up, HSE06 edges for the channel, and dielectric-dependent PBE0 edges for the vibrating glass. The channel is two mirrored halves, whose backs are capped with hydrogen and face each other across a gap.", "check_against_measurements": {"summary": "Barriers for holes were compared with 18 photoemission values from three groups, mostly of simple oxides on GaN. A change of insulator within one group's values was 0.63 eV off, against 1.03 eV for predicting no change, but among the metal oxides alone it was hardly better than predicting no change. Barriers for electrons failed the same check (1.6 eV off, no better than no change), and oxynitrides, the interface's own dipole and the other properties are unchecked.", "properties": {"barrier for holes": {"bar": "missed, with an error in a change of 0.63 eV, where 0.5 was allowed and predicting no change gives 1.03", "least_change_taken_as_resolved": "0.65 eV"}}, "failed": {"barrier for electrons": "an error in a change of 1.63 eV, against a bar of 0.50 and 1.60 for predicting no change"}}, "known_limit": "Against 12 measured cases on GaN and SiC, ten of this method's conduction edges were within about 0.8 eV, as often high as low. MgO's was about 3 eV too low, and that of an oxide of Al and Ti 1.5 eV too high. So a change in the barrier for electrons between insulators was no better than predicting none.", "caveats": ["By our own rule, a cell is partly crystallised if its cations' strongest Bragg peak is over half a perfect crystal's. Glassy ones have 0.15 to 0.4 of it, and some lie between.", "The hybrid's gaps of these glasses can miss those of real films by about 2 eV either way. Silica's is 9.9 eV against a measured 8.9 (Afanas'ev and Stesmans, 2000), and MgO's barriers on GaN are 2.3 eV for holes and 0.1 for electrons, against a measured 1.2 and 2.8 (Supardan and colleagues, 2019)."], "against_photoemission": "This very pair wasn't compared. In the check's HfO₂ on 4H-SiC, the insulator's conduction edge over the channel's valence edge is 0.23 eV above one group's measured value, and the barrier for holes is 0.57 eV above one group's measured value. This design may miss by another amount.", "quench_ps": 13.8, "partly_crystallised": true, "strongest_bragg_peak_of_the_cations": 0.664, "barriers_ev": {"electrons": 0.489, "holes": 2.639}, "r2scan_gap_at_one_k_point_ev": 2.167, "largest_force_left_ev_angstrom": 0.038, "structure_from_learned_potential": {"lattice_angstrom": [[9.228, 5.328, 0.0], [-9.228, 5.328, 0.0], [0.0, 0.0, 43.529]], "sites_fractional": [["Si", 0.9942, 0.4966, 0.6296], ["Si", 0.1644, 0.8299, 0.631], ["Si", 0.0025, 0.0022, 0.6306], ["Si", 0.1645, 0.3381, 0.6306], ["Si", 0.3341, 0.6684, 0.629], ["Si", 0.3315, 0.1685, 0.6317], ["Si", 0.499, 0.4983, 0.6292], ["Si", 0.6662, 0.8312, 0.6295], ["Si", 0.5026, 0.0041, 0.6299], ["Si", 0.6651, 0.3339, 0.63], ["Si", 0.8337, 0.6684, 0.6292], ["Si", 0.8331, 0.1685, 0.6304], ["C", 0.1652, 0.6653, 0.6155], ["C", 0.3322, 0.9992, 0.6171], ["C", 0.1657, 0.1695, 0.6158], ["C", 0.3337, 0.5018, 0.6154], ["C", 0.5014, 0.836, 0.6155], ["C", 0.4985, 0.3323, 0.6154], ["C", 0.6666, 0.6665, 0.6148], ["C", 0.8334, 0.9999, 0.6166], ["C", 0.6667, 0.1681, 0.615], ["C", 0.8304, 0.5011, 0.6152], ["C", 0.0009, 0.8346, 0.6156], ["C", 0.9976, 0.3329, 0.6149], ["Si", 0.1663, 0.6664, 0.572], ["Si", 0.333, 0.9999, 0.5727], ["Si", 0.1665, 0.1672, 0.5724], ["Si", 0.3331, 0.5, 0.5719], ["Si", 0.5004, 0.8341, 0.5718], ["Si", 0.4995, 0.3329, 0.5721], ["Si", 0.6668, 0.6667, 0.5717], ["Si", 0.8337, 0.0003, 0.5724], ["Si", 0.6666, 0.167, 0.5718], ["Si", 0.8326, 0.5001, 0.5719], ["Si", 0.0005, 0.8338, 0.572], ["Si", 0.9995, 0.333, 0.5719], ["C", 0.1667, 0.5, 0.5574], ["C", 0.3333, 0.8333, 0.5574], ["C", 0.1667, 1.0, 0.5574], ["C", 0.3333, 0.3333, 0.5574], ["C", 0.5, 0.6667, 0.5574], ["C", 0.5, 0.1667, 0.5574], ["C", 0.6667, 0.5, 0.5574], ["C", 0.8333, 0.8333, 0.5574], ["C", 0.6667, 1.0, 0.5574], ["C", 0.8333, 0.3333, 0.5574], ["C", 0.0, 0.6667, 0.5574], ["C", 0.0, 0.1667, 0.5574], ["Si", 0.1667, 0.5, 0.5139], ["Si", 0.3333, 0.8333, 0.5139], ["Si", 0.1667, 1.0, 0.5139], ["Si", 0.3333, 0.3333, 0.5139], ["Si", 0.5, 0.6667, 0.5139], ["Si", 0.5, 0.1667, 0.5139], ["Si", 0.6667, 0.5, 0.5139], ["Si", 0.8333, 0.8333, 0.5139], ["Si", 0.6667, 1.0, 0.5139], ["Si", 0.8333, 0.3333, 0.5139], ["Si", 0.0, 0.6667, 0.5139], ["Si", 0.0, 0.1667, 0.5139], ["C", 0.1667, 0.6667, 0.4994], ["C", 0.3333, 0.0, 0.4994], ["C", 0.1667, 0.1667, 0.4994], ["C", 0.3333, 0.5, 0.4994], ["C", 0.5, 0.8333, 0.4994], ["C", 0.5, 0.3333, 0.4994], ["C", 0.6667, 0.6667, 0.4994], ["C", 0.8333, 0.0, 0.4994], ["C", 0.6667, 0.1667, 0.4994], ["C", 0.8333, 0.5, 0.4994], ["C", 0.0, 0.8333, 0.4994], ["C", 0.0, 0.3333, 0.4994], ["Si", 0.1667, 0.6667, 0.456], ["Si", 0.3333, 0.0, 0.456], ["Si", 0.1667, 0.1667, 0.456], ["Si", 0.3333, 0.5, 0.456], ["Si", 0.5, 0.8333, 0.456], ["Si", 0.5, 0.3333, 0.456], ["Si", 0.6667, 0.6667, 0.456], ["Si", 0.8333, 0.0, 0.456], ["Si", 0.6667, 0.1667, 0.456], ["Si", 0.8333, 0.5, 0.456], ["Si", 0.0, 0.8333, 0.456], ["Si", 0.0, 0.3333, 0.456], ["C", 1.0, 0.5, 0.4417], ["C", 0.1667, 0.8333, 0.4417], ["C", 0.0, 0.0, 0.4417], ["C", 0.1667, 0.3333, 0.4417], ["C", 0.3333, 0.6667, 0.4417], ["C", 0.3333, 0.1667, 0.4417], ["C", 0.5, 0.5, 0.4417], ["C", 0.6667, 0.8333, 0.4417], ["C", 0.5, 1.0, 0.4417], ["C", 0.6667, 0.3333, 0.4417], ["C", 0.8333, 0.6667, 0.4417], ["C", 0.8333, 0.1667, 0.4417], ["Si", 1.0, 0.5, 0.3982], ["Si", 0.1667, 0.8333, 0.3982], ["Si", 0.0, 0.0, 0.3982], ["Si", 0.1667, 0.3333, 0.3982], ["Si", 0.3333, 0.6667, 0.3982], ["Si", 0.3333, 0.1667, 0.3982], ["Si", 0.5, 0.5, 0.3982], ["Si", 0.6667, 0.8333, 0.3982], ["Si", 0.5, 1.0, 0.3982], ["Si", 0.6667, 0.3333, 0.3982], ["Si", 0.8333, 0.6667, 0.3982], ["Si", 0.8333, 0.1667, 0.3982], ["C", 0.1667, 0.6667, 0.3837], ["C", 0.3333, 0.0, 0.3837], ["C", 0.1667, 0.1667, 0.3837], ["C", 0.3333, 0.5, 0.3837], ["C", 0.5, 0.8333, 0.3837], ["C", 0.5, 0.3333, 0.3837], ["C", 0.6667, 0.6667, 0.3837], ["C", 0.8333, 0.0, 0.3837], ["C", 0.6667, 0.1667, 0.3837], ["C", 0.8333, 0.5, 0.3837], ["C", 0.0, 0.8333, 0.3837], ["C", 0.0, 0.3333, 0.3837], ["H", 0.1667, 0.6667, 0.3591], ["H", 0.3333, 0.0, 0.3591], ["H", 0.1667, 0.1667, 0.3591], ["H", 0.3333, 0.5, 0.3591], ["H", 0.5, 0.8333, 0.3591], ["H", 0.5, 0.3333, 0.3591], ["H", 0.6667, 0.6667, 0.3591], ["H", 0.8333, 0.0, 0.3591], ["H", 0.6667, 0.1667, 0.3591], ["H", 0.8333, 0.5, 0.3591], ["H", 0.0, 0.8333, 0.3591], ["H", 0.0, 0.3333, 0.3591], ["Si", 0.0012, 0.5037, 0.0001], ["Si", 0.1649, 0.8338, 0.9999], ["Si", 0.002, 0.0011, 0.0002], ["Si", 0.1694, 0.3368, 0.0008], ["Si", 0.3379, 0.6703, 0.0002], ["Si", 0.3368, 0.1683, 0.0004], ["Si", 0.502, 0.5022, 0.0003], ["Si", 0.6686, 0.8336, 0.9994], ["Si", 0.5028, 0.0022, 0.9993], ["Si", 0.6675, 0.3309, 0.9988], ["Si", 0.8329, 0.6666, 1.0], ["Si", 0.835, 0.1671, 0.0004], ["C", 0.1689, 0.6692, 0.014], ["C", 0.3336, 0.0002, 0.0138], ["C", 0.1694, 0.169, 0.0142], ["C", 0.3352, 0.5022, 0.0148], ["C", 0.5026, 0.836, 0.0141], ["C", 0.5022, 0.3345, 0.014], ["C", 0.6677, 0.6671, 0.0145], ["C", 0.8353, 0.0002, 0.0143], ["C", 0.6685, 0.167, 0.0145], ["C", 0.8332, 0.4993, 0.0138], ["C", 0.9996, 0.834, 0.0146], ["C", 0.0023, 0.3366, 0.0142], ["Si", 0.167, 0.6672, 0.0577], ["Si", 0.3334, 0.9999, 0.0576], ["Si", 0.1672, 0.167, 0.0579], ["Si", 0.3337, 0.5004, 0.058], ["Si", 0.5005, 0.8339, 0.0576], ["Si", 0.5005, 0.3335, 0.0576], ["Si", 0.6668, 0.6667, 0.0577], ["Si", 0.8333, 0.9996, 0.0577], ["Si", 0.6669, 0.1667, 0.0577], ["Si", 0.8329, 0.4994, 0.0575], ["Si", 0.9997, 0.8335, 0.0579], ["Si", 0.0003, 0.3341, 0.0578], ["C", 0.1667, 0.5, 0.0722], ["C", 0.3333, 0.8333, 0.0722], ["C", 0.1667, 1.0, 0.0722], ["C", 0.3333, 0.3333, 0.0722], ["C", 0.5, 0.6667, 0.0722], ["C", 0.5, 0.1667, 0.0722], ["C", 0.6667, 0.5, 0.0722], ["C", 0.8333, 0.8333, 0.0722], ["C", 0.6667, 1.0, 0.0722], ["C", 0.8333, 0.3333, 0.0722], ["C", 0.0, 0.6667, 0.0722], ["C", 0.0, 0.1667, 0.0722], ["Si", 0.1667, 0.5, 0.1157], ["Si", 0.3333, 0.8333, 0.1157], ["Si", 0.1667, 1.0, 0.1157], ["Si", 0.3333, 0.3333, 0.1157], ["Si", 0.5, 0.6667, 0.1157], ["Si", 0.5, 0.1667, 0.1157], ["Si", 0.6667, 0.5, 0.1157], ["Si", 0.8333, 0.8333, 0.1157], ["Si", 0.6667, 1.0, 0.1157], ["Si", 0.8333, 0.3333, 0.1157], ["Si", 0.0, 0.6667, 0.1157], ["Si", 0.0, 0.1667, 0.1157], ["C", 0.1667, 0.6667, 0.1302], ["C", 0.3333, 0.0, 0.1302], ["C", 0.1667, 0.1667, 0.1302], ["C", 0.3333, 0.5, 0.1302], ["C", 0.5, 0.8333, 0.1302], ["C", 0.5, 0.3333, 0.1302], ["C", 0.6667, 0.6667, 0.1302], ["C", 0.8333, 0.0, 0.1302], ["C", 0.6667, 0.1667, 0.1302], ["C", 0.8333, 0.5, 0.1302], ["C", 0.0, 0.8333, 0.1302], ["C", 0.0, 0.3333, 0.1302], ["Si", 0.1667, 0.6667, 0.1735], ["Si", 0.3333, 0.0, 0.1735], ["Si", 0.1667, 0.1667, 0.1735], ["Si", 0.3333, 0.5, 0.1735], ["Si", 0.5, 0.8333, 0.1735], ["Si", 0.5, 0.3333, 0.1735], ["Si", 0.6667, 0.6667, 0.1735], ["Si", 0.8333, 0.0, 0.1735], ["Si", 0.6667, 0.1667, 0.1735], ["Si", 0.8333, 0.5, 0.1735], ["Si", 0.0, 0.8333, 0.1735], ["Si", 0.0, 0.3333, 0.1735], ["C", 1.0, 0.5, 0.1879], ["C", 0.1667, 0.8333, 0.1879], ["C", 0.0, 0.0, 0.1879], ["C", 0.1667, 0.3333, 0.1879], ["C", 0.3333, 0.6667, 0.1879], ["C", 0.3333, 0.1667, 0.1879], ["C", 0.5, 0.5, 0.1879], ["C", 0.6667, 0.8333, 0.1879], ["C", 0.5, 1.0, 0.1879], ["C", 0.6667, 0.3333, 0.1879], ["C", 0.8333, 0.6667, 0.1879], ["C", 0.8333, 0.1667, 0.1879], ["Si", 1.0, 0.5, 0.2314], ["Si", 0.1667, 0.8333, 0.2314], ["Si", 0.0, 0.0, 0.2314], ["Si", 0.1667, 0.3333, 0.2314], ["Si", 0.3333, 0.6667, 0.2314], ["Si", 0.3333, 0.1667, 0.2314], ["Si", 0.5, 0.5, 0.2314], ["Si", 0.6667, 0.8333, 0.2314], ["Si", 0.5, 1.0, 0.2314], ["Si", 0.6667, 0.3333, 0.2314], ["Si", 0.8333, 0.6667, 0.2314], ["Si", 0.8333, 0.1667, 0.2314], ["C", 0.1667, 0.6667, 0.2459], ["C", 0.3333, 0.0, 0.2459], ["C", 0.1667, 0.1667, 0.2459], ["C", 0.3333, 0.5, 0.2459], ["C", 0.5, 0.8333, 0.2459], ["C", 0.5, 0.3333, 0.2459], ["C", 0.6667, 0.6667, 0.2459], ["C", 0.8333, 0.0, 0.2459], ["C", 0.6667, 0.1667, 0.2459], ["C", 0.8333, 0.5, 0.2459], ["C", 0.0, 0.8333, 0.2459], ["C", 0.0, 0.3333, 0.2459], ["H", 0.1667, 0.6667, 0.2704], ["H", 0.3333, 0.0, 0.2704], ["H", 0.1667, 0.1667, 0.2704], ["H", 0.3333, 0.5, 0.2704], ["H", 0.5, 0.8333, 0.2704], ["H", 0.5, 0.3333, 0.2704], ["H", 0.6667, 0.6667, 0.2704], ["H", 0.8333, 0.0, 0.2704], ["H", 0.6667, 0.1667, 0.2704], ["H", 0.8333, 0.5, 0.2704], ["H", 0.0, 0.8333, 0.2704], ["H", 0.0, 0.3333, 0.2704], ["O", 0.9838, 0.492, 0.6663], ["O", 0.5945, 0.0356, 0.837], ["O", 0.3322, 0.6475, 0.7898], ["Hf", 0.9557, 0.6473, 0.9298], ["Y", 0.1474, 0.6084, 0.6974], ["Hf", 0.0132, 0.8465, 0.6981], ["O", 0.9716, 0.5123, 0.7822], ["O", 0.5227, 0.6842, 0.7211], ["O", 0.3447, 0.5131, 0.9137], ["O", 0.6743, 0.5181, 0.7297], ["O", 0.5314, 0.8462, 0.8996], ["O", 0.3463, 0.7431, 0.844], ["O", 0.3308, 0.4457, 0.8461], ["O", 0.9914, 0.1511, 0.7362], ["O", 0.8285, 0.8251, 0.7211], ["O", 0.173, 0.1728, 0.915], ["Hf", 0.69, 0.1944, 0.6957], ["Hf", 0.88, 0.3525, 0.88], ["O", 0.8483, 0.1669, 0.9635], ["O", 0.3403, 0.6646, 0.9624], ["O", 0.1416, 0.651, 0.9087], ["Hf", 0.9131, 0.5513, 0.8227], ["O", 0.8386, 0.6633, 0.9626], ["Hf", 0.6954, 0.9957, 0.8758], ["O", 0.1029, 0.3246, 0.8009], ["Hf", 0.3774, 0.5561, 0.7526], ["Y", 0.1855, 0.2066, 0.698], ["O", 0.4517, 0.9869, 0.7879], ["Hf", 0.5042, 0.841, 0.6956], ["O", 0.7795, 0.9187, 0.8418], ["Y", 0.348, 0.9935, 0.7438], ["O", 0.3256, 0.1716, 0.6684], ["O", 0.6573, 0.3139, 0.9615], ["O", 0.0606, 0.77, 0.8344], ["Hf", 0.571, 0.1969, 0.8117], ["Y", 0.2943, 0.2644, 0.8168], ["O", 0.0117, 0.9985, 0.6688], ["O", 0.9095, 0.936, 0.7881], ["Hf", 0.5443, 0.1606, 0.9295], ["O", 0.4728, 0.2579, 0.8404], ["O", 0.4373, 0.4547, 0.7829], ["Hf", 0.5459, 0.7049, 0.9268], ["O", 0.8231, 0.1692, 0.6678], ["O", 0.0456, 0.5078, 0.8498], ["Hf", 0.4975, 0.8531, 0.8074], ["Hf", 0.2325, 0.5347, 0.8283], ["O", 0.8233, 0.1446, 0.7819], ["O", 0.6945, 0.1759, 0.899], ["Hf", 0.9747, 0.1485, 0.9327], ["O", 0.0173, 0.0132, 0.9621], ["O", 0.8337, 0.6819, 0.6679], ["O", 0.3395, 0.1698, 0.9615], ["O", 0.5203, 0.0106, 0.669], ["Hf", 0.9957, 0.3119, 0.7575], ["O", 0.9966, 0.6698, 0.7241], ["O", 0.6653, 0.0051, 0.7212], ["O", 0.8419, 0.006, 0.9051], ["O", 0.6526, 0.812, 0.6679], ["O", 0.1623, 0.9972, 0.7243], ["O", 0.1717, 0.4802, 0.7377], ["O", 0.7567, 0.3637, 0.8422], ["O", 0.8534, 0.339, 0.7282], ["Hf", 0.1749, 0.9929, 0.9314], ["Hf", 0.9213, 0.8526, 0.8275], ["O", 0.0406, 0.8306, 0.9042], ["O", 0.1482, 0.8329, 0.962], ["O", 0.5298, 0.1927, 0.7269], ["Hf", 0.361, 0.3466, 0.9314], ["O", 0.6646, 0.8226, 0.9624], ["O", 0.1477, 0.8119, 0.6691], ["O", 0.5125, 0.5053, 0.6667], ["Hf", 0.1785, 0.5209, 0.9341], ["Hf", 0.7943, 0.955, 0.75], ["O", 0.6804, 0.3758, 0.7814], ["O", 0.3567, 0.3735, 0.7284], ["O", 0.0164, 0.342, 0.9115], ["O", 0.5034, 0.0131, 0.9621], ["O", 0.6231, 0.8329, 0.7776], ["Y", 0.6256, 0.4726, 0.87], ["O", 0.1721, 0.3415, 0.9622], ["O", 0.5005, 0.3143, 0.9086], ["O", 0.3429, 0.0073, 0.9075], ["Hf", 0.9286, 0.1241, 0.8182], ["O", 0.4931, 0.5011, 0.9625], ["O", 0.1637, 0.3512, 0.6677], ["Y", 0.2273, 0.817, 0.8736], ["O", 0.8854, 0.1956, 0.8556], ["O", 0.3423, 0.6849, 0.6671], ["Hf", 0.8424, 0.5018, 0.7464], ["O", 0.3885, 0.1776, 0.7819], ["O", 0.6433, 0.6372, 0.9004], ["Hf", 0.4999, 0.3424, 0.7518], ["O", 0.779, 0.6326, 0.8312], ["O", 0.6667, 0.3254, 0.6675], ["O", 0.34, 0.803, 0.7233], ["O", 0.0807, 0.0726, 0.8336], ["Hf", 0.6589, 0.6425, 0.6947], ["O", 0.8301, 0.501, 0.8982], ["O", 0.0121, 0.5208, 0.9617]]}, "structure_after_r2scan": {"lattice_angstrom": [[9.228, 5.328, 0.0], [-9.228, 5.328, 0.0], [0.0, 0.0, 43.529]], "sites_fractional": [["Si", 0.9954, 0.4964, 0.6292], ["Si", 0.1645, 0.829, 0.6306], ["Si", 0.0027, 0.0012, 0.6303], ["Si", 0.1649, 0.3367, 0.6302], ["Si", 0.334, 0.6677, 0.6287], ["Si", 0.332, 0.1678, 0.6313], ["Si", 0.4995, 0.4975, 0.6288], ["Si", 0.6657, 0.8298, 0.6293], ["Si", 0.5028, 0.0032, 0.6296], ["Si", 0.6656, 0.3329, 0.6296], ["Si", 0.8337, 0.6676, 0.6289], ["Si", 0.8336, 0.1679, 0.63], ["C", 0.1657, 0.6649, 0.6153], ["C", 0.3326, 0.9986, 0.617], ["C", 0.166, 0.1684, 0.6157], ["C", 0.3341, 0.5012, 0.6154], ["C", 0.5015, 0.8352, 0.6154], ["C", 0.499, 0.3315, 0.6152], ["C", 0.6667, 0.6658, 0.6147], ["C", 0.8334, 0.9989, 0.6167], ["C", 0.667, 0.1673, 0.6148], ["C", 0.8311, 0.5005, 0.6152], ["C", 0.001, 0.8338, 0.6155], ["C", 0.9981, 0.3323, 0.6147], ["Si", 0.1664, 0.6663, 0.5719], ["Si", 0.3331, 0.9997, 0.5726], ["Si", 0.1664, 0.167, 0.5723], ["Si", 0.3332, 0.4999, 0.5719], ["Si", 0.5004, 0.8339, 0.5718], ["Si", 0.4996, 0.3327, 0.572], ["Si", 0.6668, 0.6665, 0.5715], ["Si", 0.8336, 0.9999, 0.5723], ["Si", 0.6666, 0.1668, 0.5717], ["Si", 0.8326, 0.5, 0.5718], ["Si", 0.0004, 0.8335, 0.5719], ["Si", 0.9995, 0.3328, 0.5718], ["C", 0.1667, 0.5, 0.5574], ["C", 0.3333, 0.8333, 0.5574], ["C", 0.1667, 1.0, 0.5574], ["C", 0.3333, 0.3333, 0.5574], ["C", 0.5, 0.6667, 0.5574], ["C", 0.5, 0.1667, 0.5574], ["C", 0.6667, 0.5, 0.5574], ["C", 0.8333, 0.8333, 0.5574], ["C", 0.6667, 1.0, 0.5574], ["C", 0.8333, 0.3333, 0.5574], ["C", 0.0, 0.6667, 0.5574], ["C", 0.0, 0.1667, 0.5574], ["Si", 0.1667, 0.5, 0.5139], ["Si", 0.3333, 0.8333, 0.5139], ["Si", 0.1667, 1.0, 0.5139], ["Si", 0.3333, 0.3333, 0.5139], ["Si", 0.5, 0.6667, 0.5139], ["Si", 0.5, 0.1667, 0.5139], ["Si", 0.6667, 0.5, 0.5139], ["Si", 0.8333, 0.8333, 0.5139], ["Si", 0.6667, 1.0, 0.5139], ["Si", 0.8333, 0.3333, 0.5139], ["Si", 0.0, 0.6667, 0.5139], ["Si", 0.0, 0.1667, 0.5139], ["C", 0.1667, 0.6667, 0.4994], ["C", 0.3333, 0.0, 0.4994], ["C", 0.1667, 0.1667, 0.4994], ["C", 0.3333, 0.5, 0.4994], ["C", 0.5, 0.8333, 0.4994], ["C", 0.5, 0.3333, 0.4994], ["C", 0.6667, 0.6667, 0.4994], ["C", 0.8333, 0.0, 0.4994], ["C", 0.6667, 0.1667, 0.4994], ["C", 0.8333, 0.5, 0.4994], ["C", 0.0, 0.8333, 0.4994], ["C", 0.0, 0.3333, 0.4994], ["Si", 0.1667, 0.6667, 0.456], ["Si", 0.3333, 0.0, 0.456], ["Si", 0.1667, 0.1667, 0.456], ["Si", 0.3333, 0.5, 0.456], ["Si", 0.5, 0.8333, 0.456], ["Si", 0.5, 0.3333, 0.456], ["Si", 0.6667, 0.6667, 0.456], ["Si", 0.8333, 0.0, 0.456], ["Si", 0.6667, 0.1667, 0.456], ["Si", 0.8333, 0.5, 0.456], ["Si", 0.0, 0.8333, 0.456], ["Si", 0.0, 0.3333, 0.456], ["C", 1.0, 0.5, 0.4417], ["C", 0.1667, 0.8333, 0.4417], ["C", 0.0, 0.0, 0.4417], ["C", 0.1667, 0.3333, 0.4417], ["C", 0.3333, 0.6667, 0.4417], ["C", 0.3333, 0.1667, 0.4417], ["C", 0.5, 0.5, 0.4417], ["C", 0.6667, 0.8333, 0.4417], ["C", 0.5, 1.0, 0.4417], ["C", 0.6667, 0.3333, 0.4417], ["C", 0.8333, 0.6667, 0.4417], ["C", 0.8333, 0.1667, 0.4417], ["Si", 1.0, 0.5, 0.3982], ["Si", 0.1667, 0.8333, 0.3982], ["Si", 0.0, 0.0, 0.3982], ["Si", 0.1667, 0.3333, 0.3982], ["Si", 0.3333, 0.6667, 0.3982], ["Si", 0.3333, 0.1667, 0.3982], ["Si", 0.5, 0.5, 0.3982], ["Si", 0.6667, 0.8333, 0.3982], ["Si", 0.5, 1.0, 0.3982], ["Si", 0.6667, 0.3333, 0.3982], ["Si", 0.8333, 0.6667, 0.3982], ["Si", 0.8333, 0.1667, 0.3982], ["C", 0.1667, 0.6667, 0.3837], ["C", 0.3333, 0.0, 0.3837], ["C", 0.1667, 0.1667, 0.3837], ["C", 0.3333, 0.5, 0.3837], ["C", 0.5, 0.8333, 0.3837], ["C", 0.5, 0.3333, 0.3837], ["C", 0.6667, 0.6667, 0.3837], ["C", 0.8333, 0.0, 0.3837], ["C", 0.6667, 0.1667, 0.3837], ["C", 0.8333, 0.5, 0.3837], ["C", 0.0, 0.8333, 0.3837], ["C", 0.0, 0.3333, 0.3837], ["H", 0.1667, 0.6667, 0.3591], ["H", 0.3333, 0.0, 0.3591], ["H", 0.1667, 0.1667, 0.3591], ["H", 0.3333, 0.5, 0.3591], ["H", 0.5, 0.8333, 0.3591], ["H", 0.5, 0.3333, 0.3591], ["H", 0.6667, 0.6667, 0.3591], ["H", 0.8333, 0.0, 0.3591], ["H", 0.6667, 0.1667, 0.3591], ["H", 0.8333, 0.5, 0.3591], ["H", 0.0, 0.8333, 0.3591], ["H", 0.0, 0.3333, 0.3591], ["Si", 0.9991, 0.5017, 0.0001], ["Si", 0.1635, 0.8321, 0.9999], ["Si", 0.0, 0.9993, 0.0003], ["Si", 0.1675, 0.3348, 0.0008], ["Si", 0.3362, 0.6686, 0.0001], ["Si", 0.3352, 0.1668, 0.0004], ["Si", 0.5003, 0.5007, 0.0001], ["Si", 0.6666, 0.8318, 0.9991], ["Si", 0.5011, 0.0006, 0.9991], ["Si", 0.6658, 0.3298, 0.9987], ["Si", 0.8316, 0.6654, 0.9999], ["Si", 0.8332, 0.1655, 0.0003], ["C", 0.1675, 0.6675, 0.0139], ["C", 0.3324, 0.9989, 0.0137], ["C", 0.1678, 0.1674, 0.0141], ["C", 0.3339, 0.5008, 0.0146], ["C", 0.5011, 0.8346, 0.0138], ["C", 0.5008, 0.3335, 0.0138], ["C", 0.6663, 0.6658, 0.0142], ["C", 0.8334, 0.9986, 0.0141], ["C", 0.6671, 0.1659, 0.0143], ["C", 0.8317, 0.4982, 0.0137], ["C", 0.9984, 0.8326, 0.0145], ["C", 0.0005, 0.335, 0.0141], ["Si", 0.1669, 0.667, 0.0577], ["Si", 0.3331, 0.9996, 0.0575], ["Si", 0.167, 0.1668, 0.0578], ["Si", 0.3334, 0.5002, 0.0579], ["Si", 0.5003, 0.8338, 0.0575], ["Si", 0.5003, 0.3334, 0.0576], ["Si", 0.6666, 0.6665, 0.0576], ["Si", 0.8329, 0.9992, 0.0576], ["Si", 0.6667, 0.1664, 0.0576], ["Si", 0.8327, 0.4991, 0.0575], ["Si", 0.9994, 0.8332, 0.0578], ["Si", 0.0, 0.3339, 0.0577], ["C", 0.1667, 0.5, 0.0722], ["C", 0.3333, 0.8333, 0.0722], ["C", 0.1667, 1.0, 0.0722], ["C", 0.3333, 0.3333, 0.0722], ["C", 0.5, 0.6667, 0.0722], ["C", 0.5, 0.1667, 0.0722], ["C", 0.6667, 0.5, 0.0722], ["C", 0.8333, 0.8333, 0.0722], ["C", 0.6667, 1.0, 0.0722], ["C", 0.8333, 0.3333, 0.0722], ["C", 0.0, 0.6667, 0.0722], ["C", 0.0, 0.1667, 0.0722], ["Si", 0.1667, 0.5, 0.1157], ["Si", 0.3333, 0.8333, 0.1157], ["Si", 0.1667, 1.0, 0.1157], ["Si", 0.3333, 0.3333, 0.1157], ["Si", 0.5, 0.6667, 0.1157], ["Si", 0.5, 0.1667, 0.1157], ["Si", 0.6667, 0.5, 0.1157], ["Si", 0.8333, 0.8333, 0.1157], ["Si", 0.6667, 1.0, 0.1157], ["Si", 0.8333, 0.3333, 0.1157], ["Si", 0.0, 0.6667, 0.1157], ["Si", 0.0, 0.1667, 0.1157], ["C", 0.1667, 0.6667, 0.1302], ["C", 0.3333, 0.0, 0.1302], ["C", 0.1667, 0.1667, 0.1302], ["C", 0.3333, 0.5, 0.1302], ["C", 0.5, 0.8333, 0.1302], ["C", 0.5, 0.3333, 0.1302], ["C", 0.6667, 0.6667, 0.1302], ["C", 0.8333, 0.0, 0.1302], ["C", 0.6667, 0.1667, 0.1302], ["C", 0.8333, 0.5, 0.1302], ["C", 0.0, 0.8333, 0.1302], ["C", 0.0, 0.3333, 0.1302], ["Si", 0.1667, 0.6667, 0.1735], ["Si", 0.3333, 0.0, 0.1735], ["Si", 0.1667, 0.1667, 0.1735], ["Si", 0.3333, 0.5, 0.1735], ["Si", 0.5, 0.8333, 0.1735], ["Si", 0.5, 0.3333, 0.1735], ["Si", 0.6667, 0.6667, 0.1735], ["Si", 0.8333, 0.0, 0.1735], ["Si", 0.6667, 0.1667, 0.1735], ["Si", 0.8333, 0.5, 0.1735], ["Si", 0.0, 0.8333, 0.1735], ["Si", 0.0, 0.3333, 0.1735], ["C", 1.0, 0.5, 0.1879], ["C", 0.1667, 0.8333, 0.1879], ["C", 0.0, 0.0, 0.1879], ["C", 0.1667, 0.3333, 0.1879], ["C", 0.3333, 0.6667, 0.1879], ["C", 0.3333, 0.1667, 0.1879], ["C", 0.5, 0.5, 0.1879], ["C", 0.6667, 0.8333, 0.1879], ["C", 0.5, 1.0, 0.1879], ["C", 0.6667, 0.3333, 0.1879], ["C", 0.8333, 0.6667, 0.1879], ["C", 0.8333, 0.1667, 0.1879], ["Si", 1.0, 0.5, 0.2314], ["Si", 0.1667, 0.8333, 0.2314], ["Si", 0.0, 0.0, 0.2314], ["Si", 0.1667, 0.3333, 0.2314], ["Si", 0.3333, 0.6667, 0.2314], ["Si", 0.3333, 0.1667, 0.2314], ["Si", 0.5, 0.5, 0.2314], ["Si", 0.6667, 0.8333, 0.2314], ["Si", 0.5, 1.0, 0.2314], ["Si", 0.6667, 0.3333, 0.2314], ["Si", 0.8333, 0.6667, 0.2314], ["Si", 0.8333, 0.1667, 0.2314], ["C", 0.1667, 0.6667, 0.2459], ["C", 0.3333, 0.0, 0.2459], ["C", 0.1667, 0.1667, 0.2459], ["C", 0.3333, 0.5, 0.2459], ["C", 0.5, 0.8333, 0.2459], ["C", 0.5, 0.3333, 0.2459], ["C", 0.6667, 0.6667, 0.2459], ["C", 0.8333, 0.0, 0.2459], ["C", 0.6667, 0.1667, 0.2459], ["C", 0.8333, 0.5, 0.2459], ["C", 0.0, 0.8333, 0.2459], ["C", 0.0, 0.3333, 0.2459], ["H", 0.1667, 0.6667, 0.2704], ["H", 0.3333, 0.0, 0.2704], ["H", 0.1667, 0.1667, 0.2704], ["H", 0.3333, 0.5, 0.2704], ["H", 0.5, 0.8333, 0.2704], ["H", 0.5, 0.3333, 0.2704], ["H", 0.6667, 0.6667, 0.2704], ["H", 0.8333, 0.0, 0.2704], ["H", 0.6667, 0.1667, 0.2704], ["H", 0.8333, 0.5, 0.2704], ["H", 0.0, 0.8333, 0.2704], ["H", 0.0, 0.3333, 0.2704], ["O", 0.9865, 0.4922, 0.666], ["O", 0.5927, 0.0302, 0.8369], ["O", 0.3326, 0.6397, 0.7904], ["Hf", 0.9528, 0.6436, 0.93], ["Y", 0.1474, 0.604, 0.6975], ["Hf", 0.0126, 0.8441, 0.6976], ["O", 0.9721, 0.5166, 0.783], ["O", 0.5198, 0.6794, 0.7206], ["O", 0.3396, 0.5085, 0.9135], ["O", 0.6751, 0.5128, 0.7294], ["O", 0.5262, 0.8395, 0.8992], ["O", 0.3426, 0.7388, 0.844], ["O", 0.3372, 0.4446, 0.8454], ["O", 0.9901, 0.1488, 0.7362], ["O", 0.8272, 0.8229, 0.721], ["O", 0.1699, 0.1691, 0.9152], ["Hf", 0.6908, 0.1928, 0.6953], ["Hf", 0.8761, 0.3474, 0.8804], ["O", 0.8444, 0.1641, 0.9632], ["O", 0.3372, 0.6615, 0.9621], ["O", 0.1371, 0.6448, 0.9085], ["Hf", 0.9157, 0.5506, 0.8239], ["O", 0.8363, 0.6616, 0.9624], ["Hf", 0.6921, 0.9923, 0.8764], ["O", 0.102, 0.3211, 0.8011], ["Hf", 0.3792, 0.5512, 0.7526], ["Y", 0.1865, 0.2047, 0.6976], ["O", 0.4527, 0.9815, 0.7874], ["Hf", 0.5039, 0.8389, 0.6954], ["O", 0.7771, 0.9155, 0.8423], ["Y", 0.3419, 0.9867, 0.7441], ["O", 0.326, 0.1713, 0.668], ["O", 0.656, 0.3142, 0.9612], ["O", 0.0598, 0.768, 0.8355], ["Hf", 0.5706, 0.1914, 0.8113], ["Y", 0.2948, 0.2597, 0.8164], ["O", 0.0126, 0.9968, 0.6685], ["O", 0.9057, 0.928, 0.7883], ["Hf", 0.541, 0.1591, 0.9299], ["O", 0.472, 0.253, 0.8398], ["O", 0.4402, 0.4493, 0.7825], ["Hf", 0.5406, 0.699, 0.9272], ["O", 0.8234, 0.1689, 0.6675], ["O", 0.0446, 0.5004, 0.8502], ["Hf", 0.4956, 0.8477, 0.8076], ["Hf", 0.2331, 0.5302, 0.829], ["O", 0.8232, 0.1406, 0.7821], ["O", 0.6891, 0.1716, 0.8989], ["Hf", 0.9719, 0.1448, 0.9331], ["O", 0.014, 0.0094, 0.9621], ["O", 0.8328, 0.6809, 0.6676], ["O", 0.3378, 0.1677, 0.9614], ["O", 0.5221, 0.0084, 0.6686], ["Hf", 0.994, 0.3082, 0.7577], ["O", 0.9977, 0.668, 0.7238], ["O", 0.6672, 0.0029, 0.7209], ["O", 0.8398, 0.0032, 0.9051], ["O", 0.6505, 0.8083, 0.6677], ["O", 0.1609, 0.9956, 0.7238], ["O", 0.1724, 0.474, 0.7381], ["O", 0.7554, 0.3605, 0.842], ["O", 0.8554, 0.3405, 0.7283], ["Hf", 0.1711, 0.9893, 0.9319], ["Hf", 0.9174, 0.8484, 0.8282], ["O", 0.0383, 0.8275, 0.9045], ["O", 0.1467, 0.8302, 0.9619], ["O", 0.5234, 0.1836, 0.7259], ["Hf", 0.3573, 0.3426, 0.9315], ["O", 0.6615, 0.8204, 0.962], ["O", 0.1463, 0.81, 0.6687], ["O", 0.5135, 0.5032, 0.6663], ["Hf", 0.1741, 0.5161, 0.9344], ["Hf", 0.7935, 0.9525, 0.7498], ["O", 0.678, 0.3637, 0.7802], ["O", 0.3593, 0.3712, 0.7279], ["O", 0.0132, 0.3366, 0.9114], ["O", 0.5013, 0.0104, 0.9618], ["O", 0.6195, 0.8287, 0.777], ["Y", 0.621, 0.4673, 0.8696], ["O", 0.1689, 0.338, 0.962], ["O", 0.4961, 0.3109, 0.9082], ["O", 0.3399, 0.0057, 0.9078], ["Hf", 0.9279, 0.1209, 0.8187], ["O", 0.4907, 0.4985, 0.9621], ["O", 0.1637, 0.3477, 0.6673], ["Y", 0.2285, 0.8153, 0.8746], ["O", 0.8801, 0.1917, 0.8555], ["O", 0.3413, 0.6845, 0.6669], ["Hf", 0.8448, 0.5028, 0.7468], ["O", 0.3868, 0.1715, 0.7817], ["O", 0.6367, 0.6321, 0.9001], ["Hf", 0.5007, 0.3358, 0.7512], ["O", 0.7779, 0.6287, 0.8306], ["O", 0.6673, 0.3232, 0.6673], ["O", 0.3391, 0.8007, 0.723], ["O", 0.0798, 0.07, 0.8332], ["Hf", 0.6577, 0.6384, 0.6945], ["O", 0.8288, 0.4995, 0.8976], ["O", 0.0083, 0.5166, 0.9616]]}, "definitions": "The barrier for holes is the channel's valence edge less the insulator's, and that for electrons is the insulator's conduction edge less the channel's. By our own rule, the glass's valence edge passes over one filled level for every 20 anions, which in oxides usually puts it 0.2 to 0.7 eV under the highest, and with nitrogen can put it further. Its conduction edge passes over up to as many empty levels that are spread over fewer than ten atoms.", "run_times": ["r²SCAN and HSE06 on the channel's crystal (8 atoms): 8 s on 16 vCPUs (Intel Xeon).", "melt, quench and vibrations of the glass with PET-MAD, 6 runs (87 atoms): 1,227 to 1,283 s each on 4 vCPUs (AMD EPYC).", "r²SCAN relaxation of the glass in the DFT code, 6 runs (87 atoms): 89 to 566 s each on 16 vCPUs (AMD EPYC, Intel Xeon).", "levels of the glass in the DFT code, once with HSE06 and twice with dielectric-dependent PBE0, 6 runs (87 atoms): 328 to 394 s each on 16 vCPUs (AMD EPYC).", "melt and quench of the insulator on the channel with PET-MAD, 10 runs (267 atoms): 871 to 2,820 s each on 16 vCPUs (AMD EPYC, Intel Xeon).", "r²SCAN relaxation of the stack in the DFT code, 10 runs (363 atoms): 194 to 399 s each on 16 vCPUs (AMD EPYC, Intel Xeon)."]}